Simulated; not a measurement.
{"formula": "Mg2Nb2O7", "space_group": "C2/m", "property": "effective masses", "method": {"name": "r²SCAN without spin–orbit coupling or phonons, as the bare bands' conductivity masses, averaged over each edge's carriers at 300 K", "program": "The DFT code and BoltzTraP2 26.3.1", "known_error": "In our tests against HSE06 with spin–orbit coupling, r²SCAN's mean masses were 8% off for the electrons of 12 semiconductors and 13% off for the holes of nine, which were mostly too light."}, "notes": ["A carrier's mass is the harmonic mean over directions.", "The distance to the next band is the least at one k-point, among the states within 0.1 eV of the edge.", "Coordinates of k are in the reciprocal axes of the conventional cell.", "The remaining notes are on the crystal's structure and ground state.", "In a wide-gap oxide of Ti, V, Nb, Ta, Mo or W, the gap in r²SCAN is typically 0 to 15% below the measured edge of absorption, by our tests."], "structure": {"cell": {"a": 6.596, "b": 8.725, "c": 5.274, "beta": 102.08}, "sites": [["Mg", "4g", 0, 0.3155, 0], ["Nb", "4i", 0.2536, 0, 0.3903], ["O", "2c", 0, 0, 0.5], ["O", "4i", 0.4395, 0, 0.7283], ["O", "8j", 0.2218, 0.1759, 0.1986]], "relaxed_in": "r²SCAN", "starting_structure": "a calculated one from the Alexandria database"}, "values": {"electron_mass_mₑ": 2.4, "electron_masses_by_direction_mₑ": {"at 3° from the normal to the bc plane": 1.4, "at 3° from c": 2.5, "along b": 5.3}, "electron_density_of_states_mass_mₑ": 2.5, "effective_density_of_conduction_states_at_300_K_per_cm3": 9.7e+19, "conduction_bottom_at": "zone-boundary point k = (0, 1, 0)", "distance_to_the_next_conduction_band_eV": 0.54, "hole_mass_mₑ": 1.7, "hole_masses_by_direction_mₑ": {"along b": 1.0, "at 3° from c": 1.8, "at 3° from the normal to the bc plane": 5.4}, "hole_density_of_states_mass_mₑ": 2.0, "effective_density_of_valence_states_at_300_K_per_cm3": 7.1e+19, "valence_top_at": "Γ", "distance_to_the_next_valence_band_eV": 0.35}, "ground_state": {"method": "r²SCAN", "program": "dft", "energy_above_hull_meV_per_atom": 65, "magnetic_order": "none"}, "notes_on_the_results": {"notes": ["The remaining notes are on the crystal's structure and ground state.", "Another structure of this formula, one built by analogy with a form of Mg₂V₂O₇, in space group P-1, lies 20 meV per atom below the crystal."]}, "run_times": {"this_property": ["r²SCAN single point with band energies (11 atoms, 75 k-points, bands at 109 k-points): 37 s on 4 vCPUs (Intel Xeon).", "r²SCAN single point with band energies, 4 runs (11 atoms, 75 k-points): from 5 s (bands at 255 k-points) to 12 s (bands at 320 k-points) on 16 vCPUs, summing to 36 s.", "BoltzTraP2, band interpolation and Boltzmann transport (11 atoms, 4 bands, 623 irreducible k-points): 9 s on 4 vCPUs (AMD EPYC).", "Together these used 13 vCPU-minutes."]}}